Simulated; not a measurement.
{"formula": "YAuTe2", "space_group": "Cm", "property": "orbital make-up of the electronic states", "method": {"name": "r²SCAN+rVV10, with Löwdin's projections of the states", "program": "our DFT code", "known_error": "In our tests on 61 crystals, our DFT code and VASP agreed within 0.05 eV on a centre and 1 point on a share nine times in ten, but another choice of orbitals often changes a share by 10 to 60% of itself, and typically moves a centre by 0.1 eV, or by 0.3 for an early metal's d and 0.7 for a metal's p."}, "notes": ["Our DFT code projects the states on free atoms' orbitals, made orthogonal by Löwdin's method, and our own script averages over energy, so counts and shares are approximate.", "A shell's centre is the mean energy of the middle 80% of its filled states, over all its element's atoms, and its marks are the means around their 10% and 90% points. Its count includes its share of the bonds, so a formally empty shell has one too.", "Energies are from the valence-band top, and states are counted down to −12 eV, or −17 for Y 4d, Te 5s and Te 5p. A shell may have gaps between its marks, so its centre is a mean and needn't be a level. Weight in a distant band can pull a mark far out, and the centre too.", "The shares of the highest filled and the lowest empty state are means over any states that are degenerate with them. Those within 0.3 eV can differ, since a flatter band nearby can outweigh that state.", "The rest of the states lies in shells that aren't named, such as most elements' outer s, or in no orbital, as between the atoms. Most metals' empty p shells aren't projected on, so their neighbours' counts and shares take in part of that weight.", "The d shell of Y is wide enough to take in part of the neighbours' states, so its weight in the filled states can be too high.", "These states are calculated without spin–orbit coupling, which would split Au 5d and Te 5p, and could mix or swap the make-up of the band edges.", "The remaining notes are on the crystal's structure and ground state.", "The ground state's two gaps alone don't show whether spin–orbit coupling has inverted the bands.", "Without spin–orbit coupling, a narrow gap in r²SCAN+rVV10 of a compound of Sb, Te, Hg or Tl can be too wide as well as too narrow.", "With spin–orbit coupling a gap in r²SCAN+rVV10 is usually too narrow, unless the bands are inverted, so it needn't be nearer the real one than the gap without."], "structure": {"cell": {"a": 15.996, "b": 4.268, "c": 7.749, "beta": 115.49}, "sites": [["Y", "2a", 0, 0, 0], ["Y", "2a", 0.2608, 0, 0.3133], ["Au", "2a", 0.3444, 0, 0.7452], ["Au", "2a", 0.6097, 0, 0.3133], ["Te", "2a", 0.1514, 0, 0.5552], ["Te", "2a", 0.4039, 0, 0.1285], ["Te", "2a", 0.6488, 0, -0.0013], ["Te", "2a", 0.9035, 0, 0.5716]], "relaxed_in": "r²SCAN+rVV10", "starting_structure": "a calculated one from the Alexandria database"}, "values": {"filled_shells": {"Y 4d": {"electrons_per_atom": 2.0, "centre_eV": null, "lower_mark_eV": null, "upper_mark_eV": -1.2}, "Au 5d": {"electrons_per_atom": 9.7, "centre_eV": -4.84, "lower_mark_eV": -5.7, "upper_mark_eV": -2.7}, "Te 5s": {"electrons_per_atom": 1.8, "centre_eV": -11.64, "lower_mark_eV": -12.1, "upper_mark_eV": -8.0}, "Te 5p": {"electrons_per_atom": 4.5, "centre_eV": -3.01, "lower_mark_eV": -5.6, "upper_mark_eV": -1.2}}, "shares_within_0.3_eV_of_the_valence_band_top_percent": {"Te 5p": 73, "Au 5d": 12, "Y 4d": 12, "the rest": 3}, "shares_within_0.3_eV_of_the_conduction_band_bottom_percent": {"Y 4d": 67, "Te 5p": 16, "Au 5d": 4, "Te 5s": 1, "the rest": 12}, "shares_of_the_highest_filled_state_percent": {"Te 5p": 77, "Au 5d": 12, "Y 4d": 9, "the rest": 2}, "shares_of_the_lowest_empty_state_percent": {"Y 4d": 76, "Te 5p": 7, "Au 5d": 4, "Te 5s": 1, "the rest": 12}}, "ground_state": {"method": "r²SCAN+rVV10", "program": "our DFT code", "energy_above_hull_meV_per_atom": 43, "magnetic_order": "none"}, "notes_on_the_results": {"notes": ["Part of Y 4d lies far down, among the s bands, which pull its lower mark down to −9.2 eV, and can pull its centre too, which comes out at −3.35 eV, so neither is given as a value."]}, "run_times": {"this_property": ["Our DFT code, r²SCAN+rVV10 single point with density of states (8 atoms, 245 k-points, 1,568-point k-mesh for the density of states): 75 s on 16 vCPUs (AMD EPYC)."]}}